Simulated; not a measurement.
{"formula": "Y3Pt9GaB2", "space_group": "P-3m1", "property": "relaxed structure and formation energy", "method": {"name": "r²SCAN", "program": "our DFT code", "known_error": "On alloys and other crystals with few anions or none in our tests, it missed measured formation enthalpies by 0.05 eV per atom and volumes by 1.5% on average. Its competing phases and elements may have used any of our builds. Put on one zero, their energies agreed within 0.13 meV per atom in nine of ten, but about one magnetic run in fifty ended in another state."}, "notes": ["A learned potential took the relaxation's first steps, and DFT finished it. No distortion of lower symmetry was looked for, except any that an order of spins or orbitals brings, so the crystal may be unstable against one.", "The values with spin–orbit coupling rest on a further run, with no atom moved. All the others leave it out. In our tests on six compounds, our DFT code and VASP differed by 0.01 eV per atom on average in the coupling's effect on the formation energy.", "The hull is built from a list of measured and predicted phases of these elements, in the same method. Most of those were relaxed by a learned potential and then loosely by DFT, which in a few left the potential's cell as it was.", "In our tests the cohesive energies of 22 transition metals missed by 0.4 eV per atom on average, and a compound carries its elements' errors in proportion.", "The states at the Fermi level are averaged over about 0.1 eV.", "A label such as Y1 counts that element's sites, in the structure's order.", "Our list of phases has no other structure of this formula, so none was compared."], "values": {"formation_energy_eV_per_atom": -0.94, "energy_above_hull_meV_per_atom": 82, "cohesive_energy_eV_per_atom": 6.19, "band_gap_eV": 0.0, "states_at_fermi_level_per_eV_per_atom": 0.14, "unenhanced_sommerfeld_coefficient_mJ_per_K2_per_mol_of_atoms": 0.33, "density_g_per_cm3": 13.69, "volume_Å3_per_atom": 17.09, "magnetic_order": "none", "formation_energy_with_spin_orbit_eV_per_atom": -0.902, "band_gap_with_spin_orbit_eV": 0.0, "states_at_fermi_level_with_spin_orbit_per_eV_per_atom": 0.14, "dimensions_of_bonding": 3, "is_polar": false, "nearest_neighbours_Å": {"Pt–B": 2.09, "Pt–Ga": 2.53, "Y–Pt": 2.84}, "neighbours": {"Y1": "12 Pt (6 at 2.84 and 6 at 3.10 Å)", "Y2": "9 Pt (6 at 3.00 and 3 at 3.34 Å) and 3 Ga at 3.42 Å", "Pt1": "2 B at 2.14 Å (180° apart), 4 Pt at 2.84 Å and 2 Y at 2.84 Å", "Pt2": "1 B at 2.09 Å, 1 Ga at 2.53 Å, 6 Pt (2 at 2.81, 2 at 2.87 and 2 at 3.12 Å) and 4 Y (2 at 3.00, 1 at 3.10 and 1 at 3.34 Å)", "Ga": "6 Pt at 2.53 Å and 6 Y at 3.42 Å [icosahedron]", "B": "6 Pt (3 at 2.09 and 3 at 2.14 Å) [BPt₆ octahedron, angles 83 to 95°]"}, "shortest_distances_of_other_pairs_Å": {"Y–Y": 3.81}, "lowest_mixture_of_other_formulas": [{"formula": "YPt3B", "space_group": "P4mm", "share_of_atoms": 0.667, "formation_energy_eV_per_atom": -1.007, "structure_is_by_analogy": true}, {"formula": "Y2Pt9Ga3", "space_group": "C2/c", "share_of_atoms": 0.161, "formation_energy_eV_per_atom": -0.935, "structure_is_by_analogy": true}, {"formula": "Y6Pt13Ga4", "space_group": "Im-3m", "share_of_atoms": 0.159, "formation_energy_eV_per_atom": -1.173}, {"formula": "YPt3Ga2", "space_group": "P6_3/mmc", "share_of_atoms": 0.014, "formation_energy_eV_per_atom": -1.028, "structure_is_from": "Alexandria"}], "energy_above_that_mixture_meV_per_atom": 82}, "structure": {"cell": {"a": 5.686, "c": 9.157}, "sites": [["Y", "1a", 0, 0, 0], ["Y", "2d", "1/3", "2/3", 0.3949], ["Pt", "3e", 0.5, 0, 0], ["Pt", "6i", 0.1649, 0.8351, 0.7114], ["Ga", "1b", 0, 0, 0.5], ["B", "2d", "1/3", "2/3", 0.8502]], "relaxed_in": "r²SCAN", "before_relaxation": {"source": "a calculated one from the Alexandria database", "space_group": "P-3m1", "cell": {"a": 5.738, "c": 9.209}, "sites": [["Y", "1a", 0, 0, 0], ["Y", "2d", "1/3", "2/3", 0.3944], ["Pt", "3e", 0.5, 0, 0], ["Pt", "6i", 0.1649, 0.8351, 0.7118], ["Ga", "1b", 0, 0, 0.5], ["B", "2d", "1/3", "2/3", 0.8507]]}}, "notes_on_the_results": {"notes": ["The formation energy is relative to hcp Y (ferromagnetic in r²SCAN, unlike the real metal; the moments lower that metal by about 40 meV per Y atom), fcc Pt, α-Ga and α-rhombohedral B.", "No lower state came from starting with parallel spins."]}, "run_times": {"relaxation_and_ground_state": ["The learned potential PET-MAD, first guess at the structure, which DFT may not use (15 atoms): 13 s on 4 vCPUs (AMD EPYC).", "Our DFT code, r²SCAN single point, 4 runs (15 atoms): from 17 s (144 k-points, light settings) to 36 s (144 k-points, spin-polarised, light settings) on 4 vCPUs (Intel Xeon), summing to 1.7 min.", "Our DFT code, r²SCAN single point (15 atoms, 450 k-points): 13 s on 16 vCPUs (Intel Xeon).", "Our DFT code, r²SCAN relaxation (15 atoms, 196 k-points, 5 steps): 13 s on 16 vCPUs (Intel Xeon).", "Our DFT code, r²SCAN single point with band energies (15 atoms, 240 k-points, bands at 117 k-points): 14 s on 16 vCPUs (Intel Xeon).", "Our DFT code, r²SCAN single point with density of states (15 atoms, 100 k-points, 800-point k-mesh for the density of states): 18 s on 16 vCPUs (Intel Xeon).", "Our DFT code, r²SCAN+SOC single point with density of states (15 atoms, 100 k-points, 800-point k-mesh for the density of states): 41 s on 16 vCPUs (Intel Xeon).", "Together these used 34 vCPU-minutes."]}}